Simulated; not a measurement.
{"formula": "V7Sb3O24", "space_group": "P1", "property": "orbital make-up of the electronic states", "method": {"name": "r²SCAN+U (U = 1 eV on V), with Löwdin's projections of the states", "program": "our DFT code", "known_error": "In our tests on eleven compounds of Cr to Ni, VASP's U, which acts on other orbitals than our DFT code's, gave the d states 1 to 9 points more of the valence edge, in one made the lowest empty state another band's, and moved the d states' centre up by up to 0.4 eV and the anion's p down by up to 0.6 in the five where those were compared, while another choice of orbitals often changes a share by 10 to 60% of itself."}, "notes": ["Our DFT code projects the states on free atoms' orbitals, made orthogonal by Löwdin's method, and our own script averages over energy, so counts and shares are approximate.", "A shell's centre is the mean energy of the middle 80% of its filled states, over all its element's atoms, and its marks are the means around their 10% and 90% points. Its count includes its share of the bonds, so a formally empty shell has one too.", "What a shell has below the lowest energy that is counted, as in the 2s bands of N, O and F, is left out, so its count can be short.", "Energies are from the valence-band top, and states are counted down to −12 eV, or −17 for Sb 5s. A shell may have gaps between its marks, so its centre is a mean and needn't be a level. Weight in a distant band can pull a mark far out, and the centre too.", "The U lowers the filled states of the shell that it acts on and raises the empty ones, so these figures depend on its size.", "The shares of the highest filled and the lowest empty state are means over any states that are degenerate with them. Those within 0.3 eV can differ, since a flatter band nearby can outweigh that state.", "The rest of the states lies in shells that aren't named, such as most elements' outer s, or in no orbital, as between the atoms. Most metals' empty p shells aren't projected on, so their neighbours' counts and shares take in part of that weight.", "These states are calculated without spin–orbit coupling, which would split Sb 5p.", "The remaining notes are on the crystal's structure and ground state.", "In our tests on oxides, the gap in r²SCAN with a U missed measured ones by 0.5 eV on average, and was about as often too wide as too narrow.", "r²SCAN+U can choose the wrong magnetic order, or give one to a crystal that really has none.", "With a U, an order of the d orbitals can distort a crystal far more than it really does."], "caution": "The crystal's structure or ground state is in some doubt; see the notes after the results.", "values": {"filled_shells": {"V 3d": {"electrons_per_atom": 2.9, "centre_eV": -4.63, "lower_mark_eV": -6.5, "upper_mark_eV": -1.9}, "Sb 5s": {"electrons_per_atom": 0.6, "centre_eV": -9.67, "lower_mark_eV": -9.8, "upper_mark_eV": -9.2}, "Sb 5p": {"electrons_per_atom": 1.0, "centre_eV": -6.64, "lower_mark_eV": -6.9, "upper_mark_eV": -4.9}, "O 2p": {"electrons_per_atom": 4.9, "centre_eV": -3.86, "lower_mark_eV": -6.4, "upper_mark_eV": -2.2}}, "shares_within_0.3_eV_of_the_valence_band_top_percent": {"V 3d": 79, "O 2p": 18, "the rest": 2}, "shares_within_0.3_eV_of_the_conduction_band_bottom_percent": {"V 3d": 76, "O 2p": 13, "Sb 5s": 5, "the rest": 5}, "shares_of_the_highest_filled_state_percent": {"V 3d": 77, "O 2p": 21, "the rest": 2}, "shares_of_the_lowest_empty_state_percent": {"V 3d": 84, "O 2p": 9, "Sb 5s": 3, "the rest": 4}, "other_spins_edge_below_the_valence_band_top_eV": 1.77, "other_spins_edge_above_the_conduction_band_bottom_eV": 0.14, "top_and_bottom_have_opposite_spins": false}, "structure": {"cell": {"a": 8.894, "b": 8.896, "c": 9.32, "alpha": 61.58, "beta": 90, "gamma": 60.03}, "sites": [["V", "1a", 0, 0, 0], ["V", "1a", 0.0648, 0.4327, 0.4952], ["V", "1a", 0.2759, 0.4327, 0.0006], ["V", "1a", 0.5012, 0.7108, 0.4987], ["V", "1a", 0.5666, 0.7093, 0.0001], ["V", "1a", 0.7797, 0.9967, 0.4966], ["V", "1a", 0.8892, 0.4972, 0.823], ["Sb", "1a", 0.1735, 0.9327, 0.6699], ["Sb", "1a", 0.3852, 0.5041, 0.3125], ["Sb", "1a", 0.6765, 0.9245, 0.1826], ["O", "1a", 0.0234, 0.4229, 0.6701], ["O", "1a", 0.0377, 0.0123, 0.8153], ["O", "1a", 0.1171, 0.3966, 0.9686], ["O", "1a", 0.1344, 0.202, 0.5176], ["O", "1a", 0.2035, 0.8094, 0.1673], ["O", "1a", 0.2305, 0.6518, 0.8162], ["O", "1a", 0.2317, 0.4831, 0.4609], ["O", "1a", 0.2566, 0.4726, 0.1667], ["O", "1a", 0.2922, 0.8471, 0.521], ["O", "1a", 0.3975, 0.8481, 0.8112], ["O", "1a", 0.4908, 0.2252, 0.0446], ["O", "1a", 0.5147, 0.537, 0.4542], ["O", "1a", 0.5254, 0.8918, 0.3347], ["O", "1a", 0.5397, 0.5273, 0.1625], ["O", "1a", 0.5545, 0.8831, 0.0446], ["O", "1a", 0.5628, 0.201, 0.4546], ["O", "1a", 0.6659, 0.5812, 0.6777], ["O", "1a", 0.763, 0.5806, 0.9742], ["O", "1a", 0.7952, 0.9648, 0.3269], ["O", "1a", 0.8259, 0.7811, 0.6721], ["O", "1a", 0.8317, 0.9541, 0.0368], ["O", "1a", 0.8646, 0.6237, 0.3246], ["O", "1a", 0.9338, 0.2245, 0.9723], ["O", "1a", 0.9401, 0.0419, 0.5242]], "relaxed_in": "r²SCAN+U (U = 1 eV on V)", "starting_structure": "a guess, made by putting other elements into another crystal's structure, and relaxing or resizing it with learned potentials"}, "ground_state": {"method": "r²SCAN+U", "program": "our DFT code", "energy_above_hull_meV_per_atom": 0, "magnetic_order": "ferromagnetic", "kind_of_order_is_decided_in_this_method": false}, "notes_on_the_results": {"notes": ["The remaining notes are on the crystal's structure and ground state.", "The crystal's structure is within 0.1 Å of space group R3.", "The crystal's relaxation began in space group R3 with 34 atoms in the primitive cell, and didn't keep that symmetry.", "The magnetic order is undecided, since the lowest states are too close to rank with confidence. The spins lie 8.9 Å or more apart and hardly couple, so they would be paramagnetic at all but the lowest temperatures.", "The gap depends on the order: in r²SCAN+U and on the same k-points, another state, with opposed spins and no net moment, has a gap that is 0.06 eV wider.", "The electrons with a U may settle in several states, and this is the lowest that a search found in this cell."]}, "run_times": {"this_property": ["Our DFT code, r²SCAN+U single point with density of states (34 atoms, 4×4×4 k-mesh, 504-point k-mesh for the density of states, spin-polarised): 15 min on 16 vCPUs (AMD EPYC)."]}}